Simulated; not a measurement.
{"formula": "CaZn7O8", "space_group": "P3m1", "property": "surface energy and band edges", "of": {"face": "(1 1 -2 0)", "terminations": ["O, with Zn4O2 at 0.14 Å beneath it as cut", "CaZn3O4, with O at 1.52 Å beneath it as cut"]}, "method": {"name": "r²SCAN on a slab, with HSE06 for the band edges that are marked so", "program": "dft", "known_error": "In our tests on ten faces, ionisation energies were on average 0.4 eV off in HSE06 and 0.8 in r²SCAN, and up to 1.1 and 1.7 too low (MgO), and seven faces' affinities 0.3 and 0.4 eV off on average, and up to 0.9 and 1.2; the surface energy is untested."}, "notes": ["The cut breaks 11.7 Zn–O (1.94 to 2.00 Å) and 1.7 Ca–O (2.17 Å) bonds per nm², for the two new faces together.", "The slab's two sides differ, so its energy and stress are their means, and any pair of numbers is in the order of the terminations.", "The slab is bare and stoichiometric. A learned potential (PET-OMat) chose its cut and starting positions, from which r²SCAN relaxed it, with its middle held. A reconstruction may have been missed.", "The remaining notes are on the crystal's structure and ground state.", "The gap of an oxide of Zn, Cd, In or tetravalent Sn in r²SCAN is often half the real one."], "structure": {"cell": {"a": 6.603, "c": 5.249}, "sites": [["Ca", "1a", 0, 0, 0], ["Zn", "1b", "1/3", "2/3", 0.4979], ["Zn", "3d", 0.5001, 0.4999, 0.9969], ["Zn", "3d", 0.8285, 0.1715, 0.5015], ["O", "1a", 0, 0, 0.4311], ["O", "1b", "1/3", "2/3", 0.88], ["O", "3d", 0.4987, 0.5013, 0.3769], ["O", "3d", 0.8196, 0.1804, 0.8735]], "relaxed_in": "r²SCAN", "starting_structure": "a calculated one, made by putting other elements into a structure from the Materials Project or the Crystallography Open Database and relaxing it with the learned potential PET-OMat", "slab": {"atoms": 96, "thickness_A": 19.8, "surface_cell": {"a": 5.25, "b": 11.44, "gamma": 90.0}}}, "values": {"mean_surface_energy_J_per_m2": 0.99, "ionisation_energy_eV": [6.41, 5.1], "electron_affinity_eV": [4.85, 3.55], "ionisation_energy_hse06_eV": [7.21, 5.91], "electron_affinity_hse06_eV": [4.4, 3.09], "mean_tensile_surface_stress_averaged_over_directions_N_per_m": -0.1, "outer_atoms_move_out_from_slab_middle_A": [{"O": 0.12}, {"Zn": {"least": -0.44, "greatest": -0.17}, "O": -0.05, "Ca": 0.3}]}, "ground_state": {"method": "r²SCAN", "program": "dft", "energy_above_hull_meV_per_atom": 39, "magnetic_order": "none"}, "notes_on_the_results": {"notes": ["Another cut of this face gives 0.93 J/m²."]}, "run_times": {"this_property": ["The learned potential PET-OMat, first guess at the structure, which DFT may not use (16 atoms): 11 s on 4 vCPUs (Intel Xeon).", "The learned potential PET-OMat, screening and relaxations of candidate slabs, 4 runs (at most 128 atoms): from 2.4 min (1 face) to 5.5 min (13 faces) on 16 vCPUs (AMD EPYC), summing to 15 min.", "r²SCAN single point, 22 runs: from 14 s (32 atoms, 42 k-points) to 25 min (160 atoms, 35 k-points, cell with vacuum) on 16 vCPUs (AMD EPYC), summing to 70 min.", "r²SCAN single point, 5 runs: from 16 s (16 atoms, 64 k-points) to 36 s (32 atoms, 16 k-points, cell with vacuum) on 4 vCPUs (AMD EPYC), summing to 2.0 min.", "r²SCAN relaxation in a fixed cell (32 atoms, 12 k-points, cell with vacuum, 5 steps): 62 s on 4 vCPUs (Intel Xeon 6975P-C).", "r²SCAN relaxation in a fixed cell, 5 runs (cell with vacuum): from 27 s (48 atoms, 12 k-points, 5 steps) to 70 s (96 atoms, 8 k-points, 5 steps) on 16 vCPUs (AMD EPYC), summing to 3.8 min.", "r²SCAN single point with band energies, 3 runs (bands at 22 k-points, cell with vacuum): from 47 s (48 atoms, 16 k-points) to 2.4 min (96 atoms, 8 k-points) on 16 vCPUs (AMD EPYC), summing to 5.6 min.", "r²SCAN single point with band energies, 2 runs (16 atoms, bands at 1 k-point): 10 s (60 k-points) and 10 s (48 k-points) on 4 vCPUs (AMD EPYC).", "HSE06 single point, 4 runs: from 18 s (16 atoms, 60 k-points) to 2.3 min (64 atoms, 6 k-points, cell with vacuum) on 16 vCPUs (AMD EPYC), summing to 5.5 min.", "Together these used 27 vCPU-hours.", "These runs were for 7 cuts of its faces together."]}}